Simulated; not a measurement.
{"formula": "Ba3Rh2In2", "space_group": "Pbcm", "property": "orbital make-up of the electronic states", "method": {"name": "r²SCAN, with Löwdin's projections of the states", "program": "our DFT code", "known_error": "In our tests on 61 crystals, our DFT code and VASP agreed within 0.05 eV on a centre and 1 point on a share nine times in ten, but another choice of orbitals often changes a share by 10 to 60% of itself, and typically moves a centre by 0.1 eV, or by 0.3 for an early metal's d and 0.7 for a metal's p."}, "notes": ["Our DFT code projects the states on free atoms' orbitals, made orthogonal by Löwdin's method, and our own script averages over energy, so counts and shares are approximate.", "A shell's centre is the mean energy of the middle 80% of its filled states, over all its element's atoms, and its marks are the means around their 10% and 90% points. Its count includes its share of the bonds, so a formally empty shell has one too.", "Energies are from the Fermi level, and states are counted down to −12 eV, or −17 for Ba 5p, In 5s and In 5p. A shell may have gaps between its marks, so its centre is a mean and needn't be a level. Weight in a distant band can pull a mark far out, and the centre too.", "Densities of states are of both spins, and are converged to about 5%, except beside narrow peaks and in dips. Those at the Fermi level are averaged over about 0.1 eV, so beside a steep edge they take in its tail.", "The rest of the states lies in shells that aren't named, such as most elements' outer s, or in no orbital, as between the atoms. Most metals' empty p shells aren't projected on, so their neighbours' counts and shares take in part of that weight.", "The empty d shell of Ba is projected on for the shares, and not for the counts.", "The d shell of Ba is wide enough to take in part of the neighbours' states, so its weight at the Fermi level can be too high.", "These states are calculated without spin–orbit coupling, which would split Ba 5p and In 5p."], "structure": {"cell": {"a": 6.493, "b": 8.939, "c": 14.652}, "sites": [["Ba", "4d", 0.1417, 0.2458, 0.25], ["Ba", "8e", 0.3405, 0.5953, 0.5896], ["Rh", "8e", 0.1274, 0.531, 0.0882], ["In", "4c", 0.1126, 0.25, 0], ["In", "4d", 0.3268, 0.5957, 0.25]], "relaxed_in": "r²SCAN", "starting_structure": "a calculated one from the Alexandria database"}, "values": {"filled_shells": {"Ba 5p": {"electrons_per_atom": 5.9, "centre_eV": -13.81, "lower_mark_eV": -14.3, "upper_mark_eV": -13.5}, "Rh 4d": {"electrons_per_atom": 8.7, "centre_eV": -1.66, "lower_mark_eV": -2.5, "upper_mark_eV": -1.0}, "In 5s": {"electrons_per_atom": 1.5, "centre_eV": -5.46, "lower_mark_eV": -6.1, "upper_mark_eV": -3.0}, "In 5p": {"electrons_per_atom": 2.5, "centre_eV": -1.61, "lower_mark_eV": -5.2, "upper_mark_eV": -0.2}}, "states_at_the_fermi_level_per_eV_per_atom": 0.61, "mean_states_per_eV_per_atom_in_ranges_from_the_fermi_level": {"−1.5 to 0 eV": 1.04, "−0.3 to 0 eV": 0.76, "0 to 0.3 eV": 0.74, "0 to 1.5 eV": 0.69}, "shares_at_the_fermi_level_percent": {"In 5p": 36, "Ba 5d": 33, "Rh 4d": 20, "In 5s": 1, "the rest": 9}, "states_at_the_fermi_level_per_eV_per_atom_of_its_element": {"Ba 5d": 0.47, "Rh 4d": 0.43, "In 5s": 0.031, "In 5p": 0.77}}, "ground_state": {"method": "r²SCAN", "program": "our DFT code", "energy_above_hull_meV_per_atom": 10, "magnetic_order": "none"}, "notes_on_the_results": {"notes": ["Within 1.5 eV of the Fermi level the density of states, per eV and atom and averaged over about 0.1 eV, is highest (3.14) at the lower end of that range. Within 1.5 eV of the Fermi level it is lowest (0.45) at +0.65 eV."]}, "run_times": {"this_property": ["Our DFT code, r²SCAN single point with density of states, 2 runs (28 atoms, 72 k-points, 400-point k-mesh for the density of states): 3.6 to 4.3 min each on 16 vCPUs (Intel Xeon).", "Of these, the runs added for the analysis of the shells (methods run: r²SCAN) used 58 vCPU-minutes.", "Of these, the runs added for the analysis of the Fermi level (methods run: r²SCAN) used 69 vCPU-minutes.", "A calculation may also rest on runs that weren't added for it."]}}